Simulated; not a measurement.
{"formula": "ErMoO4F", "space_group": "P2_1/c", "property": "band gap under pressure", "method": {"name": "r²SCAN, from cells of slightly less and more volume with the shape and atoms relaxed, at 0 K", "program": "our DFT code", "known_error": "In our tests of r²SCAN on nine mostly stiff crystals without moments, the gap's dE/d ln V was on average 1.0 eV from the measured one and its dE/dP 7 meV per GPa, though a soft crystal's error per GPa can be many times that; none of those tests used our PAW files with 4f in the core."}, "notes": ["With 4f held in the core, the band edges are those of the other electrons, and the real crystal may have a 4f level between them.", "The remaining notes are on the crystal's structure and ground state.", "Er is calculated as trivalent, with its 4f electrons held in the core, so their moment and levels are left out. Its PAW file is pslibrary's, regenerated with an added f projector that was set by agreement with VASP.", "The gap in r²SCAN is usually too narrow, but the 4f levels that are left out, above all Pr's and Tb's, can really lie inside a wide gap, and make the real one narrower still."], "caution": "Some of these results are doubtful; see the notes after them.", "values": {"gap_slope_with_pressure_meV_per_GPa": 4.8, "gap_slope_with_log_volume_eV": -0.47, "least_direct_gap_slope_with_log_volume_eV": -0.41, "hydrostatic_bulk_modulus_GPa": 97.7}, "structure": {"cell": {"a": 5.161, "b": 12.183, "c": 6.587, "beta": 113.22}, "sites": [["Er", "4e", 0.1388, 0.0506, 0.3006], ["Mo", "4e", 0.4221, 0.1437, 0.871], ["O", "4e", 0.1905, 0.0651, 0.9625], ["O", "4e", 0.2602, 0.6536, 0.4039], ["O", "4e", 0.3081, 0.2219, 0.2945], ["O", "4e", 0.4976, 0.069, 0.6628], ["F", "4e", 0.0427, 0.5984, 0.9623]], "relaxed_in": "r²SCAN", "starting_structure": "a calculated one from the Materials Project"}, "ground_state": {"method": "r²SCAN", "program": "our DFT code", "energy_above_hull_meV_per_atom": 0, "band_gap_eV": 4.15, "magnetic_order_without_4f_moments": "none"}, "notes_on_the_results": {"notes": ["With 2% less and more volume (steps of 0.02 in ln V), and the shape and atoms relaxed, the pressure changes by +2.02 and −1.89 GPa, which is a bulk modulus of 97.7 GPa. Each 1% of volume changes a by 0.32%, b by 0.34% and c by 0.31%, and the angles too.", "The r²SCAN gap changes by +9 meV when squeezed and by −9 meV when stretched, so dE/d ln V is −0.47 eV and dE/dP is 4.8 meV per GPa.", "The least direct gap changes by +7 meV when squeezed and by −10 meV when stretched, so its dE/d ln V is −0.41 eV and its dE/dP is 4.2 meV per GPa.", "A slope of under 1 eV in the volume is within the method's error, so even its sign is unsure."]}, "run_times": {"this_property": ["Our DFT code, r²SCAN relaxation in a fixed cell, 7 runs (28 atoms, 108 k-points): from 24 s (3 steps) to 83 s (6 steps) on 16 vCPUs, summing to 5.8 min.", "Our DFT code, r²SCAN single point with band energies, 3 runs (28 atoms, 24 k-points, bands at 35 k-points): 8 to 15 s each on 16 vCPUs (AMD EPYC), summing to 33 s.", "Together these used 1.7 vCPU-hours."]}}